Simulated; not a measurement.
{"formula": "Ag2CuF6", "space_group": "P2_1/c", "property": "a calculation that gave no result", "of": {"calculation": "a fit to the energies of spin orders", "settings": {"transition": "Néel"}}, "method": {"name": "a fit to the energies of spin orders, for the crystal as relaxed in r²SCAN+U (U = 3 eV on Cu)", "program": "The DFT code for the ground state"}, "notes": ["The remaining notes are on the crystal's structure and ground state.", "r²SCAN+U can choose the wrong magnetic order, or give one to a crystal that really has none.", "Where Cu is beyond divalent, the gap and the moments can be false: r²SCAN with a U gave both to LaCuO₃, whose films are paramagnetic metals (Wang et al., arXiv:2504.07369, 2025)."], "caution": "The crystal's structure or ground state is in some doubt; see the notes after the results.", "structure": {"cell": {"a": 5.602, "b": 4.974, "c": 10.413, "beta": 114.25}, "sites": [["Ag", "4e", 0.3164, 0.0264, 0.8186], ["Cu", "2a", 0, 0, 0], ["F", "4e", -0.0138, 0.7268, 0.6471], ["F", "4e", 0.2646, 0.7082, 0.4752], ["F", "4e", 0.3632, 0.1986, 0.1801]], "relaxed_in": "r²SCAN+U (U = 3 eV on Cu)", "starting_structure": "a calculated one from the Alexandria database"}, "ground_state": {"method": "r²SCAN+U", "program": "dft", "energy_above_hull_meV_per_atom": 57, "magnetic_order": "antiferromagnetic"}, "notes_on_the_results": {"notes": ["The calculation in r²SCAN+U (U = 3 eV on Cu) gave no ordering temperature. The couplings were to be fitted to the energies of collinear orders. 13 runs were made, in cells of up to 36 atoms, of which 5 are left out, for moments that changed their sizes or directions. The k-meshes have 18 to 36 points. The order's distortion, which is averaged out of the structure, is left out of these runs too. It lowers the calculated order, so the model can understate that order's stability and its ordering temperature. That leaves too few to fix the couplings, so there are no values. Spins that turn over or change size with their order don't follow a Heisenberg model.", "The remaining notes are on the crystal's structure and ground state.", "Another structure of this formula, one from OQMD in space group P4_2/mnm, lies 13 meV per atom below the crystal.", "In its magnetic order, a distortion shifts atoms by up to 0.01 Å, which is averaged out in the structure that is given.", "The crystal has moments on Ag, which has no U, and in our tests on such compounds the gap in r²SCAN+U was typically a third of HSE06's."]}, "run_times": {"this_calculation": ["r²SCAN+U single point, 11 runs (spin-polarised): from 9 s (18 atoms, 36 k-points) to 23 s (36 atoms, 24 k-points) on 16 vCPUs (AMD EPYC), summing to 3.3 min.", "r²SCAN+U single point, 2 runs (18 atoms, 36 k-points, spin-polarised): 27 to 73 s each on 4 vCPUs (AMD EPYC).", "Together these used 59 vCPU-minutes."]}}